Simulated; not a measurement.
{"formula": "C6H6CrN4S2", "space_group": "P2_12_12_1", "property": "effective masses", "method": {"name": "r²SCAN+rVV10 without spin–orbit coupling or phonons, as the bare bands' conductivity masses, averaged over each edge's carriers at 300 K", "program": "The DFT code and BoltzTraP2 26.3.1", "known_error": "We have no test on magnets or on bands as narrow as its holes', whose masses depend strongly on the functional, and whose real carriers often hop as small polarons."}, "notes": ["A carrier's mass is the harmonic mean over directions.", "The distance to the next band is the least at one k-point, among the states within 0.1 eV of the edge.", "The moments are held in their order, which a real crystal may have lost at 300 K. Another order, even of nearly the same energy, can halve or double a heavy mass.", "Values are capped at 50 mₑ. A heavier mass is only rough, and the interpolation's noise can make it far too light.", "Coordinates of k are in the reciprocal axes of the conventional cell.", "The remaining notes are on the crystal's structure and ground state.", "Without a U, the gap in r²SCAN+rVV10 of a compound with moments on an open d shell can be several times too narrow.", "r²SCAN+rVV10 can choose the wrong magnetic order, or give one to a crystal that really has none."], "caution": "Some of these results are doubtful; see the notes after them.", "values": {"electron_mass_mₑ": 1.9, "electron_masses_by_direction_mₑ": {"along a": 1.2, "along b": 1.3, "along c": "over 50"}, "electron_density_of_states_mass_mₑ": 3.5, "effective_density_of_conduction_states_at_300_K_per_cm3": 1.6e+20, "conduction_bottom_at": "zone-boundary point k = (0.5, 0.5, 0)", "distance_to_the_next_conduction_band_of_its_spin_eV": 0.0, "hole_mass_mₑ": "over 50", "hole_masses_by_direction_mₑ": {"along c": 26, "along a": "over 50", "along b": "over 50"}, "hole_density_of_states_mass_mₑ": 18, "effective_density_of_valence_states_at_300_K_per_cm3": 2e+21, "valence_top_at": "Γ", "distance_to_the_next_valence_band_of_its_spin_eV": 0.0}, "structure": {"cell": {"a": 8.84, "b": 8.933, "c": 12.317}, "sites": [["Cr", "4a", 0.0959, 0.1535, 0.125], ["C", "4a", 0.0506, 0.3314, 0.366], ["C", "4a", 0.0683, 0.5688, 0.8793], ["C", "4a", 0.077, 0.9965, 0.6225], ["C", "4a", 0.2024, 0.3679, 0.6328], ["C", "4a", 0.2305, 0.7958, 0.3823], ["C", "4a", 0.2388, 0.4824, 0.126], ["N", "4a", 0.0022, 0.952, 0.129], ["N", "4a", 0.1066, 0.7492, 0.3738], ["N", "4a", 0.1933, 0.3617, 0.1223], ["N", "4a", 0.1949, 0.9421, 0.6246], ["H", "4a", 0.0716, 0.6474, 0.9472], ["H", "4a", 0.0856, 0.6305, 0.8037], ["H", "4a", 0.0864, 0.3719, 0.6634], ["H", "4a", 0.1579, 0.4856, 0.8891], ["H", "4a", 0.2018, 0.315, 0.5526], ["H", "4a", 0.2267, 0.6978, 0.1876], ["S", "4a", 0.0973, 0.1469, 0.8962], ["S", "4a", 0.1242, 0.1657, 0.3592]], "relaxed_in": "r²SCAN+rVV10", "starting_structure": "a measured one from the Crystallography Open Database"}, "ground_state": {"method": "r²SCAN+rVV10", "program": "dft", "energy_above_hull_meV_per_atom": 267, "magnetic_order": "antiferromagnetic"}, "notes_on_the_results": {"notes": ["Electrons, whose edge lies at the zone-boundary point k = (0.5, 0.5, 0): 1.25 mₑ along a, 1.27 along b and 330 along c, with a harmonic mean of 1.89. Their density-of-states mass, with all bands and valleys, is 3.51 mₑ. At the edge's own wavevector, the next band of its spin lies 0.01 eV higher. Among the states within 0.1 eV of the edge, that vertical distance falls to zero.", "Holes, whose edge lies at Γ: 26.5 mₑ along c, 140 along a and 140 along b, with a harmonic mean of 58. Their density-of-states mass, with all bands and valleys, is 18.4 mₑ. At the edge's own wavevector, the next band of its spin lies 0.04 eV lower. Among the states within 0.1 eV of the edge, that vertical distance falls to zero.", "The gap of these bands, 1.54 eV, is well under HSE06's, 3.05, but HSE06 can overstate the gaps of such compounds, so either may be the nearer.", "The remaining notes are on the crystal's structure and ground state.", "Its volume ends 8% smaller than in the measured structure from which it began. The calculation leaves out thermal and zero-point expansion."]}, "run_times": {"this_property": ["r²SCAN+rVV10 single point with band energies, 6 runs (76 atoms, 36 k-points, spin-polarised): from 57 s (bands at 1 k-point) to 7.3 min (bands at 320 k-points) on 16 vCPUs (AMD EPYC), summing to 26 min.", "BoltzTraP2, band interpolation and Boltzmann transport (76 atoms, 10 bands, 323 irreducible k-points): 5 s on 4 vCPUs (AMD EPYC).", "Together these used 6.8 vCPU-hours."]}}